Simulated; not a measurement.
{"formula": "YAuTe2", "space_group": "Cc", "property": "orbital make-up of the electronic states", "method": {"name": "r²SCAN+rVV10, with Löwdin's projections of the states", "program": "our DFT code", "known_error": "In our tests on 61 crystals, our DFT code and VASP agreed within 0.05 eV on a centre and 1 point on a share nine times in ten, but another choice of orbitals often changes a share by 10 to 60% of itself, and typically moves a centre by 0.1 eV, or by 0.3 for an early metal's d and 0.7 for a metal's p."}, "notes": ["Our DFT code projects the states on free atoms' orbitals, made orthogonal by Löwdin's method, and our own script averages over energy, so counts and shares are approximate.", "A shell's centre is the mean energy of the middle 80% of its filled states, over all its element's atoms, and its marks are the means around their 10% and 90% points. Its count includes its share of the bonds, so a formally empty shell has one too.", "Energies are from the valence-band top, and states are counted down to −12 eV, or −17 for Y 4d, Te 5s and Te 5p. A shell may have gaps between its marks, so its centre is a mean and needn't be a level. Weight in a distant band can pull a mark far out, and the centre too.", "The shares of the highest filled and the lowest empty state are means over any states that are degenerate with them. Those within 0.3 eV can differ, since a flatter band nearby can outweigh that state.", "The rest of the states lies in shells that aren't named, such as most elements' outer s, or in no orbital, as between the atoms. Most metals' empty p shells aren't projected on, so their neighbours' counts and shares take in part of that weight.", "The d shell of Y is wide enough to take in part of the neighbours' states, so its weight in the filled states can be too high.", "These states are calculated without spin–orbit coupling, which would split Au 5d and Te 5p.", "The remaining notes are on the crystal's structure and ground state.", "Without spin–orbit coupling, a narrow gap in r²SCAN+rVV10 of a compound of Sb, Te, Hg or Tl can be too wide as well as too narrow.", "With spin–orbit coupling a gap in r²SCAN+rVV10 is usually too narrow, so it needn't be nearer the real one than the gap without."], "caution": "The crystal's structure or ground state is in some doubt; see the notes after the results.", "values": {"filled_shells": {"Y 4d": {"electrons_per_atom": 1.9, "centre_eV": null, "lower_mark_eV": null, "upper_mark_eV": -1.2}, "Au 5d": {"electrons_per_atom": 9.7, "centre_eV": -4.31, "lower_mark_eV": -5.4, "upper_mark_eV": -2.4}, "Te 5s": {"electrons_per_atom": 1.8, "centre_eV": -11.35, "lower_mark_eV": -12.0, "upper_mark_eV": -8.5}, "Te 5p": {"electrons_per_atom": 4.6, "centre_eV": -2.72, "lower_mark_eV": -5.3, "upper_mark_eV": -1.0}}, "shares_within_0.3_eV_of_the_valence_band_top_percent": {"Te 5p": 73, "Au 5d": 13, "Y 4d": 10, "the rest": 4}, "shares_within_0.3_eV_of_the_conduction_band_bottom_percent": {"Y 4d": 59, "Te 5p": 21, "Au 5d": 6, "Te 5s": 1, "the rest": 13}, "shares_of_the_highest_filled_state_percent": {"Te 5p": 72, "Au 5d": 12, "Y 4d": 12, "the rest": 4}, "shares_of_the_lowest_empty_state_percent": {"Y 4d": 58, "Te 5p": 22, "Au 5d": 6, "Te 5s": 1, "the rest": 13}}, "structure": {"cell": {"a": 8.891, "b": 8.665, "c": 7.703, "beta": 125.65}, "sites": [["Y", "4a", 0, 0.1185, 0], ["Au", "4a", 0.2595, 0.1286, 0.8663], ["Te", "4a", 0.2272, 0.1515, 0.4883], ["Te", "4a", 0.223, 0.4003, 0.0093]], "relaxed_in": "r²SCAN+rVV10", "starting_structure": "a calculated one from the Alexandria database"}, "ground_state": {"method": "r²SCAN+rVV10", "program": "our DFT code", "energy_above_hull_meV_per_atom": 91, "magnetic_order": "none"}, "notes_on_the_results": {"notes": ["Part of Y 4d lies far down, among the s bands, which pull its lower mark down to −9.1 eV, and can pull its centre too, which comes out at −3.19 eV, so neither is given as a value.", "The remaining notes are on the crystal's structure and ground state.", "Another structure of this formula, one from Alexandria in space group Cm, lies 47 meV per atom below the crystal."]}, "run_times": {"this_property": ["Our DFT code, r²SCAN+rVV10 single point with density of states (8 atoms, 6×6×6 k-mesh, 10×10×10 k-mesh for the density of states): 87 s on 16 vCPUs (Intel Xeon)."]}}